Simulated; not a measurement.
{"formula": "Ba2BN2F", "space_group": "Pnma", "property": "doping limits", "method": {"name": "r²SCAN supercells of the charged native defects, at one k-point, corrected for their size, and set against HSE06's band edges", "program": "VASP 6.6.1, with our DFT code for the band edges and the permittivity, and pydefect 0.10.1 for the correction", "known_error": "Where two crystals' limits differed by 0.75 eV or more, the one with the lower value had reached the higher measured carrier density in 26 of 26 p-type pairs, mostly against three oxides, and 36 of 47 n-type ones, and in wide gaps the limits can be too hopeful by 0.7 eV or more."}, "notes": ["The limits are from vacancies of Ba, B, N and F; the vacancy of a whole BN₂ ion; interstitial Ba, B, N and F; the antisites F on N, F on Ba, F on B, N on Ba, N on B, Ba on F, Ba on N, B on F, N on F and B on N. Net charges are in brackets, with any spin. With its electrons paired, each is taken at its usual charges, or, if it has none, at growing charges of both signs, up to one that is too great for it, and beyond 4 only as far as its ions' full charges lead. Unpaired electrons are tried where one of those states has a level for them. A listed state needn't be the defect's stable one anywhere in the gap, and at a high charge may include carriers that the host traps beside it. No molecular ion was calculated as an interstitial. The supercell has 72 atoms, and its images lie 10.5 Å apart. There, at one mean-value k-point, away from Γ, VASP relaxed 166 defect structures with PBEsol, and then, with r²SCAN, each defect's best at each charge that it held. A relaxation stops, often at its first step in the second functional, once it is predicted to gain under 4 meV more in the first or 8 meV in the second, and that gain is counted. One that runs out of steps may have up to 50 meV left. The size correction (after Kumagai and Oba) uses a static permittivity of 12.8 to 13.0 by axis.", "A limit is the Fermi level at which the first of these native defects costs nothing, and says nothing of whether a dopant dissolves or is shallow. The growth may be as rich in F as the element is at 0 K, and isn't limited by the hot gas.", "The remaining notes are on the crystal's structure and ground state.", "The gap in r²SCAN is typically 20 to 30% too narrow, by our tests."], "caution": "Some of these results are doubtful; see the notes after them.", "structure": {"cell": {"a": 10.607, "b": 4.192, "c": 10.536}, "sites": [["Ba", "4c", 0.0287, 0.25, 0.1654], ["Ba", "4c", 0.1777, 0.25, 0.5144], ["B", "4c", 0.2226, 0.25, 0.8299], ["N", "4c", 0.1422, 0.25, 0.9293], ["N", "4c", 0.3111, 0.25, 0.7397], ["F", "4c", 0.4495, 0.25, 0.0949]], "relaxed_in": "r²SCAN", "starting_structure": "a guess, made by putting other elements into another crystal's structure, and relaxing or resizing it with learned potentials"}, "values": {"host_band_gap_eV": 3.69, "p_type_limit_above_valence_band_eV": null, "n_type_limit_below_conduction_band_eV": -0.22, "growth_for_these_limits": "the best for each doping", "are_only_lower_bounds": true}, "ground_state": {"method": "r²SCAN", "program": "our DFT code", "energy_above_hull_meV_per_atom": 0, "magnetic_order": "none"}, "notes_on_the_results": {"notes": ["Aligned by the mean electrostatic potential, HSE06's valence-band top lies 0.48 eV below r²SCAN's, and its conduction-band bottom 0.32 eV above r²SCAN's, whose gap is 2.89 eV with the supercell's settings. The chemical potentials are bounded by the crystal's competing phases, calculated in our DFT code with r²SCAN at 0 K, and by N₂ at 1000 K and 1 bar, with free energies from CODATA and the NIST-JANAF tables. Any lower form of its own formula is ignored.", "p-type limit: not settled, since a calculation gave no energy for interstitial F (+), which might pin first. The structures that did settle put it at 1.34 eV or more, counted from the valence-band top into the gap. With the Fermi level at that value, the F vacancy (+) costs nothing. This is with chemical potentials, counted from the elements at 0 K, of −1.17 eV for Ba, −1.73 eV for B, −1.03 eV for N and −5.69 eV for F, in equilibrium with N₂ gas at 1000 K and 1 bar, solid BaF₂ from the Materials Project and solid BN from the Materials Project.", "In that growth, with the Fermi level at the valence-band top, the formation energies, in the order in which the donors would pin it, are −1.34 eV for the F vacancy (+), −2.11 eV for the BN₂ vacancy (2+, spin 1/2), −2.85 eV for the BN₂ vacancy (3+), −3.49 eV for B on F (4+), −1.86 eV for B on F (3+, spin 1/2), −1.55 eV for interstitial B (3+), −1.27 eV for Ba on F (3+), −0.29 eV for the N vacancy (+), −0.46 eV for N on B (2+), −0.14 eV for interstitial Ba (2+), 0.00 eV for B on F (2+), 0.33 eV for Ba on N (3+), 0.50 eV for Ba on F (2+, spin 1/2), 0.72 eV for F on N (2+), 2.10 eV for interstitial N (3+), 2.22 eV for interstitial N (2+, spin 1/2), 1.14 eV for N on B (+, spin 1/2), 2.30 eV for Ba on N (2+, spin 1/2), 1.92 eV for F on N (+, spin 1/2), 2.44 eV for interstitial N (+, spin 1), 2.58 eV for interstitial Ba (+, spin 1/2), 3.07 eV for Ba on F (+), 4.62 eV for Ba on N (+, spin 1) and 6.31 eV for N on Ba (+). For a lower form of N on Ba (+) there is only a rough estimate from PBEsol, by which it would pin the Fermi level later. Around the F vacancy (+), its 4 nearest Ba (at first 2.63 to 2.68 Å away) move about 0.15 Å outwards, and its 2 nearest F (at first 3.09 Å away) move about 0.2 Å inwards.", "n-type limit: −0.22 eV, counted from the conduction-band bottom into the gap, and so inside the band. Only with the Fermi level there would N on F (2−) and B on N (2−) cost nothing. In a gap this wide, the error in that edge leaves it open whether n-type doping is hindered. This is in the growth that favours n-type doping most, with chemical potentials, counted from the elements at 0 K, of 0.00 eV for Ba, −0.59 eV for B, −2.48 eV for N and −6.28 eV for F, in equilibrium with elemental Ba and solid BaF₂ from the Materials Project.", "In that growth, with the Fermi level at the conduction-band bottom, the formation energies, in the order in which the acceptors would pin it, are 0.44 eV for N on F (2−), 0.44 eV for B on N (2−), 0.23 eV for the F vacancy (−), 0.50 eV for the Ba vacancy (2−), 0.90 eV for interstitial N (3−), 1.04 eV for the N vacancy (3−), 0.79 eV for the N vacancy (2−, spin 1/2), 1.29 eV for F on Ba (3−), 2.63 eV for N on Ba (5−), 0.56 eV for interstitial F (−), 2.42 eV for B on F (4−), 2.17 eV for the B vacancy (3−), 0.79 eV for the N vacancy (−, spin 1), 3.21 eV for N on Ba (4−, spin 1/2), 2.41 eV for B on F (3−, spin 1/2), 1.85 eV for B on F (2−), 2.17 eV for interstitial N (2−, spin 1/2), 3.75 eV for N on Ba (3−), 3.81 eV for F on B (3−, spin 1/2), 3.96 eV for Ba on F (3−), 1.38 eV for B on N (−, spin 1/2), 2.91 eV for the B vacancy (2−, spin 1/2), 5.11 eV for Ba on N (3−), 1.92 eV for N on F (−, spin 1/2), 4.15 eV for F on Ba (2−, spin 1/2), 4.25 eV for Ba on N (2−, spin 1/2), 2.17 eV for B on F (−, spin 1/2), 2.48 eV for interstitial N (−), 5.10 eV for N on Ba (2−, spin 1/2), 6.62 eV for F on B (2−), 3.76 eV for Ba on F (−, spin 1), 3.83 eV for the Ba vacancy (−, spin 1/2), 4.35 eV for Ba on N (−), 6.90 eV for F on Ba (−, spin 1), 7.12 eV for N on Ba (−, spin 1) and 7.83 eV for F on B (−, spin 1/2). Where a defect costs more at a greater charge, by these energies it never takes that charge with the Fermi level in the gap. For F on B (4−), a lower form of Ba on F (−, spin 1) and Ba on F (2−) there is only a rough estimate from PBEsol, by which each would pin the Fermi level later. N on F (2−) has 4 Ba at 2.48 to 2.54 Å and 2 F at 3.26 Å, where F had 4 Ba at 2.63 to 2.68 Å and 2 F at 3.09 Å.", "HSE06 often falls short in a gap this wide. DD-RSH-CAM, a hybrid whose exact exchange follows the crystal's screening in r²SCAN, puts the band edges 4.8 eV apart, by our DFT code and without spin–orbit coupling. With its edges in place of HSE06's, the same defects would give an n-type limit of 0.23 eV. In our tests on four oxides and nitrides, published n-type limits lay within about 0.2 eV of DD-RSH-CAM's, and three p-type ones between the two hybrids'.", "The N vacancy (3+), the N vacancy (2+), interstitial B (4+), F on Ba (+), F on B (2+), F on B (+), N on Ba (3+), N on Ba (2+), Ba on N (5+) and Ba on N (4+) are left out, since each doesn't hold that charge here, and takes electrons from the valence band or from distant atoms. B on F (+) is left out, since it gave no energy, so a limit may in truth lie deeper in the gap. Whether a defect holds a charge was tested only in PBEsol or r²SCAN, so a state that is left out might be held with the Fermi level between r²SCAN's band edge and HSE06's. A hole or an electron in a wide orbital that is made of a band's own states is taken to move with that band's edge from r²SCAN to HSE06. The formation energies above include that change, which is 0.48 eV for the Ba vacancy (−, spin 1/2), 0.64 eV for Ba on N (3−) and 0.32 eV for B on F (3−, spin 1/2)."]}, "run_times": {"this_property": ["Our DFT code, r²SCAN single point (24 atoms, 24 k-points): 17 s on 4 vCPUs (AMD EPYC).", "Our DFT code, HSE06 single point with band energies (24 atoms, 32 k-points, bands at 1 k-point): 1.7 min on 32 vCPUs (AMD EPYC).", "Our DFT code, r²SCAN single point with band energies (24 atoms, 63 k-points, bands at 4 k-points): 26 s on 4 vCPUs (AMD EPYC).", "Our DFT code, r²SCAN DFPT Γ-point phonons, permittivity and Born charges with their ground state (24 atoms, 32 k-points, further k-points of its own for the field's response): 66 s on 16 vCPUs (AMD EPYC).", "pydefect, finite-size charge corrections, 239 runs: 1 to 5 s each on 4 vCPUs, summing to 8.4 min.", "Our DFT code, r²SCAN DFPT permittivity and Born charges with their ground state (24 atoms, 32 k-points, further k-points of its own for the field's response): 25 s on 16 vCPUs (AMD EPYC).", "Our DFT code, RPA@r²SCAN dielectric matrix at one q-point with its ground state (24 atoms, 2 k-points, 1,954 empty bands, 150 eV screening cutoff): 1.8 min on 16 vCPUs (Intel Xeon).", "Our DFT code, DD-RSH-CAM single point (24 atoms, 32 k-points): 2.0 min on 32 vCPUs (Intel Xeon).", "Our DFT code, DD-RSH-CAM's screened stand-in single point with band energies (24 atoms, 32 k-points, bands at 1 k-point): 3.0 min on 32 vCPUs (Intel Xeon).", "Its runs, timed or not, include those on the perfect crystal, and any on an element, but not those behind its hull of competing phases."]}}